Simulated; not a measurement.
{"formula": "VNiRuAl", "space_group": "F-43m", "property": "orbital make-up of the electronic states", "method": {"name": "r²SCAN, with Löwdin's projections of the states", "program": "our DFT code", "known_error": "In our tests on 61 crystals, our DFT code and VASP agreed within 0.05 eV on a centre and 1 point on a share nine times in ten, but another choice of orbitals often changes a share by 10 to 60% of itself, and typically moves a centre by 0.1 eV, or by 0.3 for an early metal's d and 0.7 for a metal's p."}, "notes": ["Our DFT code projects the states on free atoms' orbitals, made orthogonal by Löwdin's method, and our own script averages over energy, so counts and shares are approximate.", "A shell's centre is the mean energy of the middle 80% of its filled states, over all its element's atoms, and its marks are the means around their 10% and 90% points. Its count includes its share of the bonds, so a formally empty shell has one too.", "Energies are from the Fermi level, and states are counted down to −12 eV, or −17 for V 3d and Al 3p. A shell may have gaps between its marks, so its centre is a mean and needn't be a level. Weight in a distant band can pull a mark far out, and the centre too.", "Densities of states are of both spins, and are converged to about 5%, except beside narrow peaks and in dips. Those at the Fermi level are averaged over about 0.1 eV, so beside a steep edge they take in its tail.", "The rest of the states lies in shells that aren't named, such as most elements' outer s, or in no orbital, as between the atoms. Most metals' empty p shells aren't projected on, so their neighbours' counts and shares take in part of that weight.", "The remaining notes are on the crystal's structure and ground state.", "r²SCAN can give a metal moments that are too large, or that the real one lacks, and can choose the wrong order."], "structure": {"cell": {"a": 5.889}, "sites": [["V", "4a", 0, 0, 0], ["Ni", "4c", 0.25, 0.25, 0.25], ["Ru", "4d", 0.75, 0.75, 0.75], ["Al", "4b", 0.5, 0.5, 0.5]], "relaxed_in": "r²SCAN", "starting_structure": "a calculated one from the Open Quantum Materials Database"}, "values": {"filled_shells": {"V 3d": {"electrons_per_atom": 3.8, "centre_eV": -2.29, "lower_mark_eV": -4.9, "upper_mark_eV": -0.3}, "Ni 3d": {"electrons_per_atom": 8.8, "centre_eV": -2.8, "lower_mark_eV": -4.3, "upper_mark_eV": -1.5}, "Ru 4d": {"electrons_per_atom": 7.5, "centre_eV": -3.05, "lower_mark_eV": -5.1, "upper_mark_eV": -1.5}, "Al 3p": {"electrons_per_atom": 2.5, "centre_eV": -3.81, "lower_mark_eV": -6.3, "upper_mark_eV": -1.1}}, "states_at_the_fermi_level_per_eV_per_atom": 0.21, "mean_states_per_eV_per_atom_in_ranges_from_the_fermi_level": {"−1.5 to 0 eV": 0.57, "−0.3 to 0 eV": 0.54, "0 to 0.3 eV": 0.2, "0 to 1.5 eV": 0.87}, "shares_at_the_fermi_level_percent": {"V 3d": 53, "Ru 4d": 22, "Ni 3d": 11, "Al 3p": 10, "the rest": 4}, "states_at_the_fermi_level_per_eV_per_atom_of_its_element": {"V 3d": 0.46, "Ni 3d": 0.093, "Ru 4d": 0.19, "Al 3p": 0.086}}, "ground_state": {"method": "r²SCAN", "program": "our DFT code", "energy_above_hull_meV_per_atom": 65, "magnetic_order": "ferromagnetic"}, "notes_on_the_results": {"notes": ["Within 1.5 eV of the Fermi level the density of states, per eV and atom and averaged over about 0.1 eV, is highest (1.68) at +1.05 eV. It stays above half of that from +0.48 to +1.28 eV. Within 1.5 eV of the Fermi level it is lowest (0.15) at +0.10 eV."]}, "run_times": {"this_property": ["Our DFT code, r²SCAN single point with density of states (4 atoms, 11×11×11 k-mesh, 19×19×19 k-mesh for the density of states, spin-polarised): 58 s on 4 vCPUs (Intel Xeon)."]}}